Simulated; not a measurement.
{"formula": "K3Mg2MnF9", "space_group": "P-3m1", "property": "band gap", "method": {"name": "HSE06, without phonons or spin–orbit coupling", "program": "dft"}, "notes": ["The least direct gap is taken within one spin.", "Excitations within a partly filled d shell can absorb light far below this gap.", "The remaining notes are on the crystal's structure and ground state.", "r²SCAN+U can choose the wrong magnetic order, or give one to a crystal that really has none."], "caution": "The crystal's structure or ground state is in some doubt; see the notes after the results.", "structure": {"cell": {"a": 5.723, "c": 7.023}, "sites": [["K", "1a", 0, 0, 0], ["K", "2d", "1/3", "2/3", 0.3344], ["Mg", "2d", "1/3", "2/3", 0.841], ["Mn", "1b", 0, 0, 0.5], ["F", "3e", 0.5, 0, 0], ["F", "6i", 0.1718, 0.8282, 0.675]], "relaxed_in": "r²SCAN+U (U = 1.7 eV on Mn)", "starting_structure": "a calculated one from the Alexandria database"}, "values": {"band_gap_eV": 5.83, "gap_type": "indirect, but nearly direct", "valence_top_at": "A", "conduction_bottom_at": "Γ", "least_direct_gap_eV": 5.85, "least_direct_gap_at": "Γ", "sizes_of_the_largest_moments_within_atomic_spheres_μB": {"Mn": 4.26}}, "ground_state": {"method": "r²SCAN+U", "program": "dft", "energy_above_hull_meV_per_atom": 1, "band_gap_eV": 4.75, "magnetic_order": "ferromagnetic", "kind_of_order_is_decided_in_this_method": false}, "notes_on_the_results": {"notes": ["Both edges belong to the majority spin.", "The remaining notes are on the crystal's structure and ground state.", "The magnetic order is undecided, since the lowest states are too close to rank with confidence.", "The gap depends on the order: in r²SCAN+U and on the same k-points, another state, with opposed spins and no net moment, has a gap that is 0.16 eV wider."], "on_the_method": {"known_error": "We have no test on such salts of divalent manganese, and in our tests on ten ionic halides without moments, to which it gave 4 to 6 eV, HSE06 was 1.1 to 2.6 eV narrower than the measured band gap."}}, "run_times": {"this_property": ["HSE06 single point with band energies (15 atoms, 36 k-points, bands at 3 k-points, spin-polarised): 22 s on 16 vCPUs (AMD EPYC)."]}}